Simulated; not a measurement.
{"formula": "Ca7In3N2", "space_group": "Cmmm", "property": "plasma frequency and Fermi velocity", "method": {"name": "r²SCAN", "program": "The DFT code and BoltzTraP2 26.3.1", "known_error": "In our tests on 28 metals, its plasma frequencies missed the measured ones by 13% in the median and were mostly too high, most of all in the magnets Fe and FeSn, at 1.7 and 2.6 times the measured."}, "notes": ["BoltzTraP2 interpolated the bands from 837 irreducible k-points. The sums over the Fermi surface are at 300 K, without spin–orbit coupling. The plasma frequency is Drude's, unscreened. All electrons are taken to have one mean free path λ, which isn't calculated. Correlations that make electrons heavier are left out."], "structure": {"cell": {"a": 4.895, "b": 24.673, "c": 4.884}, "sites": [["Ca", "2a", 0, 0, 0], ["Ca", "4i", 0, 0.1964, 0], ["Ca", "4i", 0, 0.3991, 0], ["Ca", "4j", 0, 0.0996, 0.5], ["In", "2c", 0.5, 0, 0.5], ["In", "4j", 0, 0.2895, 0.5], ["N", "4i", 0, 0.1026, 0]], "relaxed_in": "r²SCAN", "starting_structure": "a calculated one, made by putting other elements into a structure from the Materials Project or the Crystallography Open Database and relaxing it with the learned potential PET-OMat"}, "values": {"plasma_frequency_eV": 3.18, "rms_fermi_velocity_1e5_m_per_s": 4.56, "resistivity_times_mean_free_path_1e-16_ohm_m2": 23.3, "lowest_plasma_frequency_eV": 2.31, "highest_plasma_frequency_eV": 4.0, "resistivity_times_mean_free_path_along_best_axis_1e-16_ohm_m2": 15.3, "resistivity_times_mean_free_path_along_worst_axis_1e-16_ohm_m2": 42.5}, "ground_state": {"method": "r²SCAN", "program": "dft", "energy_above_hull_meV_per_atom": 19, "magnetic_order": "none"}, "notes_on_the_results": {"notes": ["The plasma frequency is 4.00 eV along c, 2.99 along a and 2.31 along b, with a root mean square of 3.18. On their own k-mesh, these sums have 0.46 states per eV and atom at the Fermi level.", "The resistivity times λ is 15.3 × 10⁻¹⁶ Ω m² along c, 25.0 along a and 42.5 along b, with a harmonic mean of 23.3."]}, "run_times": {"this_property": ["r²SCAN single point with band energies, 7 runs (12 atoms, 144 k-points): from 11 s (bands at 60 k-points) to 32 s (bands at 320 k-points) on 16 vCPUs (AMD EPYC), summing to 2.6 min.", "BoltzTraP2, band interpolation and Boltzmann transport, 4 runs (12 atoms, 6 bands): from 2 s (60 irreducible k-points) to 5 s (837 irreducible k-points) on 4 vCPUs (AMD EPYC), summing to 13 s.", "Together these used 42 vCPU-minutes."]}}